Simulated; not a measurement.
{"formula": "NaInNpCl6", "space_group": "P-31c", "property": "effective masses", "method": {"name": "r²SCAN+rVV10 without spin–orbit coupling or phonons, as the bare bands' conductivity masses, averaged over each edge's carriers at 300 K", "program": "The DFT code and BoltzTraP2 26.3.1", "known_error": "We have no test on magnets or on bands as narrow as its electrons', whose masses depend strongly on the functional, and whose real carriers often hop as small polarons."}, "notes": ["A carrier's mass is the harmonic mean over directions.", "The distance to the next band is the least at one k-point, among the states within 0.1 eV of the edge.", "A density-of-states mass is that of one band with both spins which would hold as many carriers.", "The moments are held in their order, which a real crystal may have lost at 300 K. Another order, even of nearly the same energy, can halve or double a heavy mass.", "In reality an actinide's 5f bands are much changed by spin–orbit coupling and by correlation, which are left out, so the figures for any edge that is made of them are only a rough guide.", "Coordinates of k are in the reciprocal axes of the conventional cell.", "The remaining notes are on the crystal's structure and ground state.", "A partly filled 5f shell has several states in r²SCAN, and a calculation can end in one that is up to 0.1 eV per atom above the lowest, with another gap and another ranking of the magnetic orders.", "The ground state's moments on neptunium are the spins alone, without the orbital moments that spin–orbit coupling brings. The real moments on neptunium, and their order, may be quite different, or they may vanish.", "r²SCAN puts the filled 5f levels of neptunium too high and the empty ones too low, so the real gap may be much wider than r²SCAN's, as it was by 1.5 to 2 eV in our tests of three dioxides.", "r²SCAN+rVV10 can choose the wrong magnetic order, or give one to a crystal that really has none."], "caution": "Some of these results are doubtful; see the notes after them.", "structure": {"cell": {"a": 7.039, "c": 12.836}, "sites": [["Na", "2c", "1/3", "2/3", 0.25], ["In", "2b", 0, 0, 0], ["Np", "2d", "2/3", "1/3", 0.25], ["Cl", "12i", 0.0172, 0.3749, 0.6332]], "relaxed_in": "r²SCAN+rVV10", "starting_structure": "a calculated one from the Alexandria database"}, "values": {"electron_mass_mₑ": 26, "electron_masses_by_direction_mₑ": {"in the ab plane": 25, "along c": 31}, "electron_density_of_states_mass_mₑ": 16, "effective_density_of_conduction_states_at_300_K_per_cm3": 1.6e+21, "conduction_bottom_at": "near k = (0.33, 0.33, 0.42)", "distance_to_the_next_conduction_band_of_its_spin_eV": 0.0, "distance_to_the_conduction_bottom_of_the_other_spin_eV": 0.53, "hole_mass_mₑ": 1.4, "hole_masses_by_direction_mₑ": {"in the ab plane": 1.6, "along c": 1.0}, "hole_density_of_states_mass_mₑ": 0.82, "effective_density_of_valence_states_at_300_K_per_cm3": 1.9e+19, "valence_top_at": "Γ", "distance_to_the_next_valence_band_of_its_spin_eV": 0.08, "distance_to_the_valence_top_of_the_other_spin_eV": 0.08}, "ground_state": {"method": "r²SCAN+rVV10", "program": "dft", "energy_above_hull_meV_per_atom": 118, "magnetic_order": "ferromagnetic", "kind_of_order_is_decided_in_this_method": false}, "notes_on_the_results": {"notes": ["Two bands of one spin meet at the conduction bottom, to within 5 meV.", "The gap of these bands, 1.14 eV, is well under HSE06's, 2.01, so their edges may be other states than the real ones, or have other shapes.", "The remaining notes are on the crystal's structure and ground state.", "The magnetic order is undecided, since the lowest states are too close to rank with confidence. The spins lie 7.0 Å or more apart and hardly couple, so they would be paramagnetic at all but the lowest temperatures."]}, "run_times": {"this_property": ["r²SCAN+rVV10 single point with band energies, 7 runs (18 atoms, 75 k-points, spin-polarised): from 31 s (bands at 1 k-point) to 1.9 min (bands at 320 k-points) on 16 vCPUs, summing to 8.3 min.", "BoltzTraP2, band interpolation and Boltzmann transport (18 atoms, 12 bands, 124 irreducible k-points): 18 s on 4 vCPUs (AMD EPYC).", "Together these used 2.2 vCPU-hours."]}}